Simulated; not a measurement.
{"formula": "Y6CoCu5", "space_group": "Immm", "property": "magnetic ground state among collinear orders", "method": {"name": "r²SCAN", "program": "dft", "known_error": "On metals of V to Ni other than oxides and halides in our tests, it told rightly whether a magnet has a net moment or is an antiferromagnet in 82 of 96, made strong magnets' net moments 14% too large on average, and gave moments to 13 of 22 that have no magnetic order. Its competing phases and elements may have used any of our builds. Put on one zero, their energies agreed within 0.13 meV per atom in nine of ten, but about one magnetic run in fifty ended in another state."}, "notes": ["The moments are spins alone, and a site's is that within a sphere whose radius is about 0.4 of its atom's shortest bond.", "A label such as Y1 counts that element's sites, in the structure's order.", "r²SCAN puts the magnetic metals Cr, Fe and Co too low in energy beside many of their compounds, so one that has been made can seem unstable, most of all where that element is among its competing phases.", "Plain r²SCAN's moments in the antiferromagnetic metals that we tested were about right where the measured ones are large, but 1 to 2 μB too high where those are about 2 μB or less. Plain r²SCAN also gives moments, small or large, to many metals that have no magnetic order."], "caution": "Some of these results are doubtful; see the notes after them.", "structure": {"cell": {"a": 4.897, "b": 6.887, "c": 14.674}, "sites": [["Y", "4g", 0, 0.2465, 0], ["Y", "8l", 0, 0.2521, 0.3344], ["Co", "2b", 0, 0.5, 0.5], ["Cu", "2c", 0.5, 0.5, 0], ["Cu", "4i", 0, 0, 0.1639], ["Cu", "4j", 0.5, 0, 0.3342]], "relaxed_in": "r²SCAN", "starting_structure": "a calculated one from the Alexandria database"}, "values": {"magnetic_order": "antiferromagnetic", "kind_of_order_is_decided_in_this_method": true, "net_moment_μB_per_formula_unit": 0.0, "site_moments_μB": {"Y1": [0.07, -0.07], "Y2": [0.04, -0.04], "Co": [1.56, -1.56]}, "list_of_orders": [{"order": "the ground state's order (spins opposed in none of the Co–Co pairs at 4.89 Å, none at 6.90 Å and all at 8.46 Å)", "energy_meV_per_magnetic_atom": -13.0}, {"order": "spins opposed in none of the Co–Co pairs at 4.89 Å, all at 6.90 Å and half at 8.46 Å", "energy_meV_per_magnetic_atom": -10.9}, {"order": "spins opposed in all of the Co–Co pairs at 4.89 Å, all at 6.90 Å and half at 8.46 Å", "energy_meV_per_magnetic_atom": -10.8}, {"order": "parallel spins", "energy_meV_per_magnetic_atom": 0}]}, "ground_state": {"method": "r²SCAN", "program": "dft", "energy_above_hull_meV_per_atom": 29}, "notes_on_the_results": {"notes": ["By their coarse meshes of k-points, the list's energies can be several meV off.", "Spins are parallel out to 8.45 Å, and opposed in all of the Co–Co pairs at 8.47 Å and in none at 9.79 Å. The spins form alternating (001) layers, 7.3 Å apart.", "This is the lowest state found from six collinear starts. The list's distances and energies, per Co, are from rougher runs with fewer k-points, on the structure relaxed from parallel spins. With the two compared states relaxed and with the full k-points, this state lies 21 meV per Co below parallel spins. The list leaves out further states, from +5.6 up."]}}